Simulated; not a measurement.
{"series": "Permittivity and gap: perovskite ATiO₃, as a (111) film clamped to the lattice of SrRuO₃", "what_changes": "A", "about": "These values are gathered from the members' own records, and the series may have further members that aren't given here. A pair of members is compared in the methods that have both. The methods disagree on it if two put it in opposite orders, each by more than any stated margin, and it's otherwise too close to tell if one is within that margin. Signs are counted likewise. A percentage is null where the mean size is within the margin. Agreement between methods doesn't show that they're right.", "quantities": [{"quantity": "1000 over the static permittivity normal to the film", "methods_and_checks": [{"for": ["Ba"], "about": "DFT in VASP at 0 K, in small ordered cells, from structures that the learned potential PET-MAD proposed. Each functional has its own relaxations. A ferroelectric cell's permittivity is that of one frozen domain. So a dopant or strain that makes it more polar can lower it here, and yet raise it at room temperature, by bringing the Curie point nearer. No such permittivity has a check against measurements. Of the checks against measurements that bear on such cells, r²SCAN+rVV10 passed 2 and missed 3, as the members' records say."}, {"for": ["Ca"], "about": "DFT in VASP at 0 K, in small ordered cells, from structures that the learned potential PET-MAD proposed. Each functional has its own relaxations. A ferroelectric cell's permittivity is that of one frozen domain. So a dopant or strain that makes it more polar can lower it here, and yet raise it at room temperature, by bringing the Curie point nearer. No such permittivity has a check against measurements. Of the checks against measurements that bear on such cells, r²SCAN+rVV10 passed 2 and missed 3, as the members' records say. Undoped CaTiO₃'s permittivity in r²SCAN+rVV10 is about 290 to 590 along its axes, against a measured 170 at room temperature (quoted by Železný and others)."}, {"for": ["Sr"], "about": "DFT in VASP at 0 K, in small ordered cells, from structures that the learned potential PET-MAD proposed. Each functional has its own relaxations. A ferroelectric cell's permittivity is that of one frozen domain. So a dopant or strain that makes it more polar can lower it here, and yet raise it at room temperature, by bringing the Curie point nearer. No such permittivity has a check against measurements. Of the checks against measurements that bear on such cells, r²SCAN+rVV10 passed 2 and missed 3, as the members' records say. Undoped SrTiO₃ is slightly ferroelectric here in r²SCAN+rVV10 and PBEsol, but not in the LDA, so a change that undoes this can raise its permittivity. The real crystal isn't polar even when cold, because of its ions' quantum motion, which is left out here."}], "agreement": {"margin": 0.3, "all methods": {"on_each_pair's_order": {"agree": 2, "disagree": 1}}, "PBEsol against r²SCAN+rVV10": {"on_each_pair's_order": {"agree": 2, "disagree": 1}, "mean_difference": -0.367, "mean_absolute_difference_as_percent_of_the_mean_size": 21.8}}}, {"quantity": "1000 over the mean static permittivity"}, {"quantity": "the permittivity between fields of ±1 MV/cm normal to the film", "methods_and_checks": ["DFT in VASP at 0 K, in small ordered cells, from structures that the learned potential PET-MAD proposed. Each functional has its own relaxations. Of the checks against measurements that bear on such cells, r²SCAN+rVV10 passed none and missed 1, as the members' records say."], "agreement": {"margin": 8.4, "all methods": {"on_each_pair's_order": {"agree": 1, "disagree": 2}}, "PBEsol against r²SCAN+rVV10": {"on_each_pair's_order": {"agree": 3, "disagree": 0}, "mean_difference": 16.8, "mean_absolute_difference_as_percent_of_the_mean_size": 8.7}}}, {"quantity": "the gap, in eV", "methods_and_checks": ["DFT in VASP at 0 K, in small ordered cells, from structures that the learned potential PET-MAD proposed. Each functional has its own relaxations, but for the hybrids and any G₀W₀, which are on the r²SCAN+rVV10 structures. Of the checks against measurements that bear on such cells, HSE06 passed 1 and missed none, as the members' records say."], "agreement": {"margin": 0.02, "all methods": {"on_each_pair's_order": {"agree": 2, "disagree": 1}}, "PBEsol against r²SCAN+rVV10": {"on_each_pair's_order": {"agree": 2, "disagree": 0, "too_close_to_tell": 1}, "mean_difference": -0.363, "mean_absolute_difference_as_percent_of_the_mean_size": 13.8}, "HSE06 against r²SCAN+rVV10": {"on_each_pair's_order": {"agree": 3, "disagree": 0}, "mean_difference": 1.13, "mean_absolute_difference_as_percent_of_the_mean_size": 42.8}, "dielectric-dependent hybrid against r²SCAN+rVV10": {"on_each_pair's_order": {"agree": 3, "disagree": 0}, "mean_difference": 1.07, "mean_absolute_difference_as_percent_of_the_mean_size": 40.7}}}]}